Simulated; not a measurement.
{"formula": "Na4TlCu3F12", "space_group": "Im-3", "property": "relaxed structure and formation energy", "method": {"name": "r²SCAN+U (U = 3 eV on Cu)", "program": "dft", "known_error": "On oxides, oxysalts and halides of mono- and divalent Cu in our tests, each left out of the fit of its elements' energies, it missed measured formation enthalpies by 0.02 eV per atom on average. Its competing phases and elements may have used any of our builds. Put on one zero, their energies agreed within 0.13 meV per atom in nine of ten, but about one magnetic run in fifty ended in another state."}, "notes": ["A learned potential took the relaxation's first steps, and DFT finished it. No distortion of lower symmetry was looked for, except any that an order of spins or orbitals brings, so the crystal may be unstable against one.", "The values with spin–orbit coupling rest on a further run, with no atom moved and the spins started along c. All the others leave it out.", "The hull is built from a list of measured and predicted phases of these elements, in the same method. Most of those were relaxed by a learned potential and then loosely by DFT, which in a few left the potential's cell as it was.", "The energies of the metals with a U, and of O₂, F₂ and Cl₂, each have a shift that is fitted to measured formation enthalpies.", "The states at the Fermi level are averaged over about 0.1 eV.", "The formation energy is relative to bcc Na, hcp Tl, Cu's fitted energy and F₂'s fitted energy.", "Our list of phases has no other structure of this formula, so none was compared.", "r²SCAN+U can choose the wrong magnetic order, or give one to a crystal that really has none."], "caution": "Some of these results are doubtful; see the notes after them.", "values": {"formation_energy_eV_per_atom": -2.269, "energy_above_hull_meV_per_atom": 101, "band_gap_eV": 0.0, "states_at_fermi_level_per_eV_per_atom": 0.76, "unenhanced_sommerfeld_coefficient_mJ_per_K2_per_mol_of_atoms": 1.79, "density_g_per_cm3": 4.51, "volume_Å3_per_atom": 13.17, "magnetic_order": "ferromagnetic", "kind_of_order_is_decided_in_this_method": false, "net_moment_μB_per_formula_unit": 2.0, "formation_energy_with_spin_orbit_eV_per_atom": -2.259, "band_gap_with_spin_orbit_eV": 0.0, "states_at_fermi_level_with_spin_orbit_per_eV_per_atom": 0.76, "dimensions_of_bonding": 3, "is_polar": false, "nearest_neighbours_Å": {"Cu–F": 1.85, "Na–F": 2.26, "Tl–F": 3.01}, "neighbours": {"Na": "6 F at 2.26 Å [NaF₆ octahedron, angles 85 to 95°]", "Tl": "12 F at 3.01 Å [distorted TlF₁₂ icosahedron]", "Cu": "4 F at 1.85 Å [CuF₄ square]", "F": "1 Cu at 1.85 Å, 2 Na at 2.26 Å and 1 Tl at 3.01 Å"}, "shortest_distances_of_other_pairs_Å": {"Na–Tl": 3.5, "Na–Cu": 3.5}, "lowest_mixture_of_other_formulas": [{"formula": "NaCuF3", "space_group": "P-1", "share_of_atoms": 0.562, "formation_energy_eV_per_atom": -2.349, "structure_is_from": "the Materials Project"}, {"formula": "Na2CuF4", "space_group": "P2_1/c", "share_of_atoms": 0.263, "formation_energy_eV_per_atom": -2.542, "structure_is_from": "the Materials Project"}, {"formula": "Tl3F5", "space_group": "Pnma", "share_of_atoms": 0.1, "formation_energy_eV_per_atom": -2.02, "structure_is_from": "Alexandria"}, {"formula": "NaTlF4", "space_group": "P4/mmm", "share_of_atoms": 0.075, "formation_energy_eV_per_atom": -2.391, "structure_is_by_analogy": true}], "energy_above_that_mixture_meV_per_atom": 101}, "structure": {"cell": {"a": 8.075}, "sites": [["Na", "8c", 0.25, 0.25, 0.25], ["Tl", "2a", 0, 0, 0], ["Cu", "6b", 0, 0.5, 0.5], ["F", "24g", 0, 0.1595, 0.3363]], "relaxed_in": "r²SCAN+U (U = 3 eV on Cu)", "before_relaxation": {"source": "a calculated one from the Alexandria database", "space_group": "Im-3", "cell": {"a": 8.242}, "sites": [["Na", "8c", 0.25, 0.25, 0.25], ["Tl", "2a", 0, 0, 0], ["Cu", "6b", 0, 0.5, 0.5], ["F", "24g", 0, 0.1572, 0.3368]]}}, "notes_on_the_results": {"notes": ["Through its 6 F, Na shares faces with 2 Tl, and corners with 6 Na (Na–F–Na 127°) and 6 Cu. Through its 12 F, Tl shares faces with 8 Na, and edges with 6 Cu. Through its 4 F, Cu shares edges with 2 Tl, and corners with 8 Na.", "The magnetic order is undecided, since the lowest states are too close to rank with confidence.", "Occupations of the d shells' natural orbitals, out of 1 for each spin, with U = 3 eV on Cu: Cu, majority 1.00 × 2, 0.99, 0.98, 0.88 and minority 1.00 × 2, 0.99, 0.98, 0.30.", "The electrons with a U may settle in several states, and this is the lowest that a search found in this cell.", "Its Fermi level lies less than 0.1 eV below a gap of about 2.7 eV, with 1 hole between them for every 20 atoms. A functional without exact exchange, or a high symmetry, can spread out a carrier that the real crystal traps.", "The crystal comes out as a metal with its U, which suits insulators: a U favours moments, and an order of charges or orbitals that would open a gap can be missed."]}, "run_times": {"relaxation_and_ground_state": ["The learned potential PET-MAD, first guess at the structure, which DFT may not use (20 atoms): 9 s on 4 vCPUs (AMD EPYC).", "r²SCAN+U single point, 7 runs (20 atoms): from 11 s (3×3×3 k-mesh, spin-polarised, light settings) to 27 s (108 k-points, spin-polarised, light settings) on 4 vCPUs (Intel Xeon), summing to 2.1 min.", "r²SCAN+U single point, 7 runs (spin-polarised): from 11 s (40 atoms, 54 k-points, light settings) to 78 s (20 atoms, 432 k-points) on 16 vCPUs (Intel Xeon), summing to 3.7 min.", "r²SCAN+U search for the lowest filling of the orbitals, 2 runs (20 atoms, 3×3×3 k-mesh, spin-polarised, light settings): 21 s to 1.7 min each on 4 vCPUs (Intel Xeon).", "r²SCAN+U relaxation (20 atoms, 6×6×6 k-mesh, spin-polarised, 4 steps): 24 s on 16 vCPUs (Intel Xeon).", "r²SCAN+U single point with band energies, 2 runs (20 atoms, 432 k-points, spin-polarised): 20 s (bands at 57 k-points) and 21 s (bands at 10 k-points) on 16 vCPUs (Intel Xeon).", "r²SCAN+U single point with density of states (20 atoms, 5×5×5 k-mesh, 10×10×10 k-mesh for the density of states, spin-polarised): 21 s on 16 vCPUs (Intel Xeon).", "r²SCAN+U+SOC single point with density of states (20 atoms, 5×5×5 k-mesh, 10×10×10 k-mesh for the density of states): 3.0 min on 16 vCPUs (Intel Xeon).", "Together these used 2.4 vCPU-hours."]}}